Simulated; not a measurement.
{"formula": "FeCo", "space_group": "Fd-3m", "property": "surface energy and work function", "of": {"face": "(1 1 1)", "termination": "Fe, with Co at 0.82 Å beneath it as cut"}, "method": {"name": "r²SCAN on a slab", "program": "dft", "known_error": "In our r²SCAN tests on four faces of Fe and Ni, work functions were 0.25 to 1.0 eV too low, and Fe's mean surface energy matched measurement; other magnets' are untested."}, "notes": ["The slab was started in the crystal's magnetic order, and no other was tried at the face.", "The surface stress is rough: in our test on one face of a metal, it went from 0.8 to 1.9 N/m with the mesh and the thickness.", "The moments are sizes, for each element's outermost atoms, however deep those lie. Each is within a sphere whose radius is about 0.4 of its atom's shortest bond, so a change in that bond at the face changes the value by that alone.", "The cut breaks 57.6 Fe–Co (2.45 to 2.83 Å), 21.6 Fe–Fe (2.45 Å) and 7.2 Co–Co (2.45 Å) bonds per nm², for the two new faces together.", "The slab is bare and stoichiometric. A learned potential (PET-OMat) chose its cut and starting positions, from which r²SCAN relaxed it. A reconstruction may have been missed, and no other thickness was tried.", "The remaining notes are on the crystal's structure and ground state.", "r²SCAN puts the magnetic metals Cr, Fe and Co too low in energy beside many of their compounds, so one that has been made can seem unstable, most of all where that element is among its competing phases.", "r²SCAN can give a metal moments that are too large, or that the real one lacks, and can choose the wrong order."], "values": {"surface_energy_J_per_m2": 2.65, "work_function_eV": 4.05, "tensile_surface_stress_averaged_over_directions_N_per_m": 2.4, "outer_atoms_move_out_from_slab_middle_A": {"Fe": -0.12}, "moment_within_spheres_of_topmost_atoms_μB": {"Fe": 3.12, "Co": 1.95}, "their_moment_within_spheres_in_the_crystal_μB": {"Fe": 2.86, "Co": 2.07}}, "structure": {"origin_choice": 2, "cell": {"a": 5.663}, "sites": [["Fe", "8a", 0.125, 0.125, 0.125], ["Co", "8b", 0.375, 0.375, 0.375]], "relaxed_in": "r²SCAN", "starting_structure": "an ordered model of a disordered alloy, made by putting other elements into a structure from the Materials Project or the Crystallography Open Database and relaxing it with the learned potential PET-OMat", "slab": {"atoms": 16, "thickness_A": 13.1, "surface_cell": {"a": 4.0, "b": 4.0, "gamma": 120.0}}}, "ground_state": {"method": "r²SCAN", "program": "dft", "energy_above_hull_meV_per_atom": 120, "magnetic_order": "ferromagnetic"}, "notes_on_the_results": {"notes": ["The remaining notes are on the crystal's structure and ground state.", "The crystal lies 120 meV per atom above another structure of this formula, a measured one (COD 9004229) in space group Pm-3m."]}, "run_times": {"this_property": ["The learned potential PET-OMat, first guess at the structure, which DFT may not use (4 atoms): 10 s on 4 vCPUs (AMD EPYC).", "The learned potential PET-OMat, screening and relaxations of candidate slabs, 3 runs (at most 96 atoms): from 29 s (1 face) to 59 s (7 faces) on 16 vCPUs (AMD EPYC), summing to 2.0 min.", "r²SCAN relaxation in a fixed cell, 3 runs (spin-polarised, cell with vacuum): from 11 s (16 atoms, 81 k-points, 5 steps) to 45 s (24 atoms, 63 k-points, 4 steps) on 16 vCPUs (AMD EPYC), summing to 92 s.", "r²SCAN single point, 3 runs (spin-polarised, cell with vacuum): from 21 s (16 atoms, 196 k-points) to 75 s (24 atoms, 140 k-points) on 16 vCPUs (AMD EPYC), summing to 2.3 min.", "r²SCAN single point, 3 runs (4 atoms, spin-polarised): from 72 s (3,920 k-points) to 2.5 min (4,620 k-points) on 4 vCPUs (AMD EPYC), summing to 5.1 min.", "Together these used 1.9 vCPU-hours.", "These runs were for 3 cuts of its faces together."]}}